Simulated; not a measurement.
{"formula": "Li2CdCl4", "space_group": "Imma", "property": "spin–orbit splittings at the band edges", "method": {"name": "r²SCAN with spin–orbit coupling", "program": "dft", "known_error": "In our tests on 11 semiconductors with no atom heavier than tellurium, r²SCAN's split-off energies were typically 5% under the measured ones (in Carrier and Wei, arXiv:cond-mat/0403409), while its gaps are usually too narrow, and its spin splittings have had only one test against measurement (Sakano et al., arXiv:1205.3005)."}, "notes": ["The bands, and so the gap, were made self-consistent with spin–orbit coupling, with no atom moved.", "The crystal has an inversion, which with time reversal keeps every level twofold, so no band's spins are split.", "The remaining notes are on the crystal's structure and ground state.", "The gap of a halide in r²SCAN is typically 25 to 35% too narrow, by our tests."], "caution": "The crystal's structure or ground state is in some doubt; see the notes after the results.", "structure": {"cell": {"a": 7.448, "b": 7.665, "c": 10.566}, "sites": [["Li", "4c", 0.25, 0.25, 0.25], ["Li", "4e", 0, 0.25, 0.6407], ["Cd", "4a", 0, 0, 0], ["Cl", "8h", 0, 0.0173, 0.2448], ["Cl", "8i", 0.2467, 0.25, 0.0036]], "relaxed_in": "r²SCAN", "starting_structure": "a calculated one from the Materials Project"}, "values": {"r²SCAN_gap_without_the_coupling_eV": 4.39, "r²SCAN_gap_with_the_coupling_eV": 4.39, "valence_top_at": "Γ", "conduction_bottom_at": "Γ", "valence_spin_splitting_meV": 0, "valence_spin_splitting_coefficient_α_eV_Å": 0, "conduction_spin_splitting_meV": 0, "conduction_spin_splitting_coefficient_α_eV_Å": 0}, "ground_state": {"method": "r²SCAN", "program": "dft", "energy_above_hull_meV_per_atom": 0, "magnetic_order": "none"}, "notes_on_the_results": {"notes": ["Without the coupling, neither edge is a threefold level that lies clear of the other bands, so no split-off energy is given.", "The remaining notes are on the crystal's structure and ground state.", "Learned potentials relaxed some other structures of this formula and put them higher, and DFT didn't calculate them, so one may still be lower."]}, "run_times": {"this_property": ["r²SCAN+SOC single point with band energies (14 atoms, 3×3×3 k-mesh, with a search for the band edges over many further k-points): 11 s on 16 vCPUs (Intel Xeon)."]}}